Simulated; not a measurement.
{"formula": "C18H24CuN6O10", "space_group": "P-1", "property": "band gap", "method": {"name": "HSE06, without phonons or spin–orbit coupling", "program": "dft", "known_error": "In our tests on nine magnetic oxides of copper, HSE06's gap was always wider than the measured one, by 1.4 eV on average."}, "notes": ["The least direct gap is taken within one spin.", "Excitations within a partly filled d shell can absorb light far below this gap.", "Coordinates of k are in the reciprocal axes of the conventional cell.", "The remaining notes are on the crystal's structure and ground state.", "r²SCAN binds monovalent Cu in oxides too weakly against divalent Cu and the metal, by about 0.1 eV for each Cu atom in our test against measurement. So it makes Cu₂O unstable against CuO and Cu, though the real one is stable.", "r²SCAN+rVV10 can choose the wrong magnetic order, or give one to a crystal that really has none."], "caution": "The crystal's structure or ground state is in some doubt; see the notes after the results.", "values": {"band_gap_eV": 3.76, "gap_type": "indirect, but nearly direct", "valence_top_at": "zone-boundary point k = (0.5, 0.5, 0)", "conduction_bottom_at": "zone-boundary point k = (0, 0.5, −0.5)", "least_direct_gap_eV": 3.77, "least_direct_gap_at": "zone-boundary point k = (0.5, 0.5, 0)", "sizes_of_the_largest_moments_within_atomic_spheres_μB": {"Cu": 0.77}}, "structure": {"cell": {"a": 7.216, "b": 7.895, "c": 9.425, "alpha": 86.8, "beta": 71.44, "gamma": 79.31}, "sites": [["N", "2i", 0.0368, 0.1344, 0.815], ["N", "2i", 0.0402, 0.0498, 0.6907], ["N", "2i", 0.1443, 0.2949, 0.6227], ["H", "2i", 0.1068, 0.377, 0.8493], ["H", "2i", 0.1277, 0.1099, 0.1803], ["H", "2i", 0.1308, 0.115, 0.462], ["H", "2i", 0.2092, 0.5879, 0.7144], ["H", "2i", 0.2733, 0.1508, 0.0187], ["H", "2i", 0.2404, 0.3079, 0.3251], ["H", "2i", 0.2834, 0.616, 0.9223], ["H", "2i", 0.3448, 0.4167, 0.9388], ["H", "2i", 0.346, 0.8185, 0.5496], ["H", "2i", 0.3556, 0.5448, 0.1663], ["H", "2i", 0.3835, 0.8277, 0.9748], ["H", "2i", 0.4113, 0.8984, 0.8139], ["Cu", "1a", 0, 0, 0], ["C", "2i", 0.097, 0.2817, 0.7744], ["C", "2i", 0.1056, 0.1477, 0.5767], ["C", "2i", 0.2169, 0.4323, 0.5303], ["C", "2i", 0.2438, 0.5772, 0.5942], ["C", "2i", 0.2603, 0.4197, 0.3761], ["C", "2i", 0.3195, 0.7074, 0.5016], ["C", "2i", 0.3308, 0.5528, 0.2854], ["C", "2i", 0.3631, 0.6973, 0.3466], ["C", "2i", 0.4448, 0.8388, 0.247], ["O", "2i", 0.1328, 0.1563, 0.0817], ["O", "2i", 0.2332, 0.512, 0.9661], ["O", "2i", 0.3259, 0.8329, 0.8932], ["O", "2i", 0.4443, 0.9774, 0.3057], ["O", "2i", 0.4873, 0.1928, 0.8935]], "relaxed_in": "r²SCAN+rVV10", "starting_structure": "a measured one from the Crystallography Open Database"}, "ground_state": {"method": "r²SCAN+rVV10", "program": "dft", "energy_above_hull_meV_per_atom": 198, "band_gap_eV": 1.63, "magnetic_order": "ferromagnetic", "kind_of_order_is_decided_in_this_method": false}, "notes_on_the_results": {"notes": ["Both edges belong to the minority spin.", "The remaining notes are on the crystal's structure and ground state.", "Its volume ends 8% smaller than in the measured structure from which it began. The calculation leaves out thermal and zero-point expansion.", "The magnetic order is undecided, since the lowest states are too close to rank with confidence. The spins lie 7.2 Å or more apart and hardly couple, so they would be paramagnetic at all but the lowest temperatures."]}, "run_times": {"this_property": ["HSE06 single point with band energies (59 atoms, 18 k-points, bands at 6 k-points, spin-polarised): 85 s on 32 vCPUs (Intel Xeon)."]}}